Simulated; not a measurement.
{"formula": "CsUO3Br", "space_group": "P2_1/m", "property": "band gap", "method": {"name": "HSE06, without phonons or spin–orbit coupling, but for the values that name the coupling", "program": "dft", "known_error": ""}, "notes": ["The change that spin–orbit coupling makes to the gap is from HSE06 made self-consistent with it.", "Coordinates of k are in the reciprocal axes of the conventional cell."], "values": {"band_gap_eV": 3.61, "gap_type": "direct", "valence_top_at": "zone-boundary point k = (0.5, 0, −0.5)", "conduction_bottom_at": "zone-boundary point k = (0.5, 0, −0.5)", "least_direct_gap_eV": 3.61, "band_gap_with_spin_orbit_eV": 3.08, "least_direct_gap_with_spin_orbit_eV": 3.08}, "structure": {"cell": {"a": 7.74, "b": 4.164, "c": 9.019, "beta": 104.52}, "sites": [["Cs", "2e", 0.1364, 0.25, 0.2365], ["U", "2e", 0.3897, 0.25, 0.8343], ["O", "2e", 0.1766, 0.25, 0.8875], ["O", "2e", 0.5502, 0.25, 0.0815], ["O", "2e", 0.5917, 0.25, 0.7677], ["Br", "2e", 0.7671, 0.25, 0.4187]], "relaxed_in": "r²SCAN+rVV10", "starting_structure": "a calculated one, made by putting other elements into a structure from the Materials Project or the Crystallography Open Database and relaxing it with the learned potential PET-OMat"}, "ground_state": {"method": "r²SCAN+rVV10", "program": "dft", "energy_above_hull_meV_per_atom": 0, "band_gap_eV": 2.12, "band_gap_with_spin_orbit_eV": 1.65, "magnetic_order": "none"}, "notes_on_the_results": {"notes": ["A uranyl group also absorbs light from about 2.5 eV (Skrodzki et al., 2018, Sci. Rep. 8, 11629), by an excitation within the group, which a band gap leaves out."]}, "run_times": {"this_property": ["HSE06 single point with band energies, 2 runs (12 atoms): 44 s (18 k-points, bands at 1 k-point) and 1.9 min (48 k-points, bands at 4 k-points) on 16 vCPUs (AMD EPYC).", "HSE06+SOC single point with band energies (12 atoms, 18 k-points, bands at 1 k-point): 4.7 min on 16 vCPUs (AMD EPYC).", "Together these used 2.0 vCPU-hours."]}}